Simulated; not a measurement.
{"formula": "TiTaMoO6", "space_group": "P-31c", "property": "band gap", "method": {"name": "HSE06, without phonons or spin–orbit coupling", "program": "dft", "known_error": "In our one test on a magnet of a 4d or 5d metal HSE06's gap was about 2 eV wider than the measured one, and in 44 magnetic insulators of 3d metals it missed by 0.7 eV on average."}, "notes": ["HSE06's band edges were sought on its k-mesh, at points where the ground state's bands lie at or near their edges, and where its own levels pointed to a narrower gap. So a place that symmetry doesn't fix is usually taken from those bands, and is only rough.", "Spin–orbit coupling, which is left out, may change this gap.", "An atomic sphere holds only a third to three quarters of a 4d or 5d ion's spin.", "Coordinates of k are in the reciprocal axes of the conventional cell.", "The remaining notes are on the crystal's structure and ground state.", "The gap in r²SCAN+U may be too narrow, but a U on Mo or W can also open a gap in a crystal that is really a metal.", "r²SCAN+U can choose the wrong magnetic order, or give one to a crystal that really has none."], "caution": "Some of these results are doubtful; see the notes after them.", "values": {"band_gap_eV": 2.41, "gap_type": "indirect, but nearly direct", "valence_top_at": "L", "conduction_bottom_at": "near k = (0.31, −0.16, 0.4)", "least_direct_gap_eV": 2.43, "least_direct_gap_at": "near k = (0.31, −0.16, 0.4)", "band_gap_with_spin_orbit_eV": null, "sizes_of_the_largest_moments_within_atomic_spheres_μB": {"Mo": 1.79}}, "structure": {"cell": {"a": 5.135, "c": 8.986}, "sites": [["Ti", "2c", "1/3", "2/3", 0.25], ["Ta", "2d", "2/3", "1/3", 0.25], ["Mo", "2b", 0, 0, 0], ["O", "12i", 0.0027, 0.3504, 0.1335]], "relaxed_in": "r²SCAN+U (U = 1.4 eV on Ti and 2.7 eV on Mo)", "starting_structure": "a calculated one from the Alexandria database"}, "ground_state": {"method": "r²SCAN+U", "program": "dft", "energy_above_hull_meV_per_atom": 42, "band_gap_eV": 2.3, "band_gap_with_spin_orbit_eV": 2.29, "magnetic_order": "antiferromagnetic"}, "notes_on_the_results": {"notes": ["HSE06 can hold up moments and open a false gap in a compound of a 4d or 5d metal that is really a metal, as many ruthenates and molybdates are.", "HSE06 with spin–orbit coupling isn't set up here for magnets. The change that the coupling makes in r²SCAN+U would leave a gap of 2.41 eV, but what it does to this partly filled shell there needn't hold in HSE06."]}, "run_times": {"this_property": ["HSE06 single point with band energies (18 atoms, 48 k-points, bands at 6 k-points, spin-polarised): 54 s on 16 vCPUs (AMD EPYC).", "PBEsol+U single point (18 atoms, 18 k-points, spin-polarised): 13 s on 4 vCPUs (AMD EPYC).", "HSE06 single point (18 atoms, 48 k-points, spin-polarised): 95 s on 16 vCPUs (AMD EPYC).", "Together these used 41 vCPU-minutes."]}}